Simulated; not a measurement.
{"material": "amorphous Hf₀.₅Sc₀.₅O₁.₅N₀.₁₇ on monolayer MoTe₂", "family": "amorphous insulators on monolayer channels", "design": {"channel": "MoTe2", "host": "Hf", "guest": "Sc", "share": 0.5, "nitrogen": 0.1}, "what": "one periodic stack of amorphous Hf₀.₅Sc₀.₅O₁.₅N₀.₁₇ and monolayer MoTe₂, with two interfaces", "formula": "Hf27Mo12Sc27H8N9O85Te24", "method": "A stack is periodic, with one perfect trigonal prismatic sheet of 12 formula units between the two faces of a film of the insulator. The film was melted and quenched alone by the learned potential PET-MAD, with every mass set to 25 u, and four hydrogens on each face, which extra anions balance (two H₂O in an oxide). Restraints kept it within 21 Å, the anions apart, and each hydrogen on an anion near its face. That potential, with D3's dispersion, laid the sheet on the film and set the stack's height. Then r²SCAN+rVV10 relaxed its atoms for up to about eight steps at Γ, and r²SCAN at one other k-point lined up the sheet and the film's middle by the potentials at their atoms. The insulator's edges are medians over 6 cells of the glass alone, which PET-MAD quenched and r²SCAN relaxed. They are from PBE0 with 1/ε∞ of exact exchange, in one snapshot of PET-MAD's zero-point and 300 K vibrations. The sheet is cut from the 2H crystal, as r²SCAN+rVV10 relaxes that. Its edges are the free sheet's in HSE06, each moved as spin–orbit coupling moves r²SCAN's. The code is our DFT code, but for the crystal, the spin–orbit shifts and the glass's ε∞, which are VASP's.", "check_against_measurements": {"summary": "This method failed its check, against 20 barriers for holes by photoemission on MoS₂ and WS₂ of one or more layers. A change of insulator was 1.31 eV off (root mean square), where 0.5 was allowed and predicting no change gives 1.28. The values were 1.0 eV off, and the worst, one each of TiO₂ and ZnO, 2.5 eV. Three changes of channel on silica were 0.95 eV off, against 0.57. Six conduction edges by internal photoemission were from 0.4 eV too low to 1.4 eV too high. These figures are from before hydrogen was tethered to the anions in the melt. The channel's gap, which the barrier for electrons subtracts, is unchecked, as are the density, the permittivity and the bonds.", "properties": {}}, "caveats": ["The barriers rest on the dipoles of the film's faces, which the potential and the assumed amount of hydrogen set, and the standard errors leave that out. The potential feels no long-range field, and nothing keeps a film unpolarised. So a stack's barriers are for the film's middle, between faces whose own can differ by 2 eV. An insulator that is grown on a sheet may meet it quite differently, and its screening of the sheet's gap isn't included.", "A stack has a gap if r²SCAN gives it over 0.3 eV at its one k-point. The others are averaged in, and the mean is unsound if they are the majority.", "By our own rule, a cell is partly crystallised if its cations' strongest Bragg peak is over half a perfect crystal's. Glassy ones have 0.15 to 0.4 of it, and some lie between.", "The hybrid's gaps of these glasses can miss those of real films by about 2 eV either way. Silica's is 9.9 eV against a measured 8.9 (Afanas'ev and Stesmans, 2000).", "The quick quench leaves defects in some films, such as molecules of water, or silicon with under four anions."], "this_stack": {"electron_barrier_ev": 1.441, "hole_barrier_ev": 2.243, "r2scan_gap_at_one_k_point_ev": 1.529}, "mean_of_all_stacks": {"electron_barrier_ev": 1.89, "hole_barrier_ev": 1.794, "percent_with_a_gap": 100.0}, "partly_crystallised": false, "strongest_bragg_peak_of_the_cations": 0.267, "closest_pair_across_without_hydrogen": {"atoms": "Te–O", "angstrom": 3.18}, "hydrogens_on_no_anion": 0, "oxygens_with_two_or_more_hydrogens": 0, "quench_ps": 14.1, "structure_from_learned_potential": {"lattice_angstrom": [[12.271, 0.0, 0.0], [-6.135, 10.627, 0.0], [0.0, 0.0, 26.099]], "sites_fractional": [["Mo", 0.1598, 0.6672, 0.0699], ["Te", 0.8284, 0.3344, 0.0016], ["Te", 0.8289, 0.3349, 0.1392], ["Mo", 0.3298, 0.0026, 0.0714], ["Te", 0.9942, 0.6689, 0.0015], ["Te", 0.9938, 0.6671, 0.1391], ["Mo", 0.1626, 0.1701, 0.0711], ["Te", 0.8279, 0.8349, 0.0029], ["Te", 0.8284, 0.8358, 0.1395], ["Mo", 0.3293, 0.503, 0.0707], ["Te", 0.9961, 0.1683, 0.0018], ["Te", 0.9959, 0.1701, 0.1398], ["Mo", 0.4963, 0.8356, 0.0715], ["Te", 0.1621, 0.5013, 0.0015], ["Te", 0.1623, 0.5026, 0.1389], ["Mo", 0.4953, 0.3347, 0.0713], ["Te", 0.1644, 0.0032, 0.0032], ["Te", 0.1622, 0.003, 0.1395], ["Mo", 0.6611, 0.6681, 0.0712], ["Te", 0.3293, 0.3355, 0.0022], ["Te", 0.3293, 0.3365, 0.1398], ["Mo", 0.8297, 0.0033, 0.071], ["Te", 0.4957, 0.6694, 0.0022], ["Te", 0.4953, 0.6688, 0.1402], ["Mo", 0.6624, 0.168, 0.0709], ["Te", 0.3294, 0.8357, 0.0025], ["Te", 0.3255, 0.8324, 0.1386], ["Mo", 0.8281, 0.5016, 0.0705], ["Te", 0.4956, 0.1682, 0.0024], ["Te", 0.4965, 0.1684, 0.1402], ["Mo", 0.9956, 0.8353, 0.0712], ["Te", 0.6608, 0.5012, 0.0022], ["Te", 0.6622, 0.5016, 0.1397], ["Mo", 0.9957, 0.3354, 0.0704], ["Te", 0.6624, 0.0014, 0.0023], ["Te", 0.6635, 0.0024, 0.1401], ["Sc", 0.1765, 0.4325, 0.6364], ["Sc", 0.5033, 0.5051, 0.4579], ["Sc", 0.6171, 0.4761, 0.5603], ["Hf", 0.023, 0.122, 0.6265], ["O", 0.2047, 0.3031, 0.5997], ["O", 0.5274, 0.6448, 0.6729], ["O", 0.2544, 0.0914, 0.6639], ["O", 0.65, 0.1166, 0.6432], ["Hf", 0.7906, 0.9949, 0.3134], ["O", 0.3147, 0.0779, 0.4573], ["Hf", 0.9632, 0.5353, 0.6012], ["Sc", 0.4402, 0.4883, 0.711], ["O", 0.4959, 0.5339, 0.5374], ["N", 0.5908, 0.8355, 0.537], ["Sc", 0.3195, 0.8514, 0.2667], ["O", 0.989, 0.2791, 0.6162], ["Sc", 0.3035, 0.0671, 0.3524], ["O", 0.3254, 0.7081, 0.7064], ["O", 0.2952, 0.6812, 0.3011], ["O", 0.9317, 0.4478, 0.3352], ["O", 0.245, 0.8522, 0.6635], ["O", 0.48, 0.9344, 0.2349], ["Sc", 0.7031, 0.6779, 0.7613], ["Hf", 0.5363, 0.0182, 0.3682], ["O", 0.97, 0.4831, 0.4385], ["Hf", 0.9912, 0.8834, 0.8221], ["Sc", 0.2006, 0.9391, 0.6069], ["Hf", 0.6025, 0.6883, 0.3704], ["Sc", 0.9436, 0.7135, 0.5166], ["O", 0.1288, 0.6858, 0.76], ["O", 0.2468, 0.4401, 0.7076], ["O", 0.7621, 0.7696, 0.4153], ["N", 0.4953, 0.6354, 0.7717], ["O", 0.346, 0.0669, 0.5642], ["O", 0.3389, 0.237, 0.3816], ["O", 0.9891, 0.89, 0.2479], ["Sc", 0.155, 0.557, 0.728], ["Hf", 0.4478, 0.785, 0.4792], ["Sc", 0.8154, 0.4201, 0.4864], ["O", 0.0255, 0.9409, 0.8935], ["O", 0.6561, 0.244, 0.504], ["O", 0.1185, 0.8943, 0.7683], ["Sc", 0.2874, 0.4358, 0.5324], ["O", 0.5306, 0.3519, 0.4642], ["O", 0.053, 0.1577, 0.7018], ["O", 0.6735, 0.6125, 0.6076], ["O", 0.9606, 0.1941, 0.79], ["Hf", 0.9215, 0.5853, 0.3828], ["O", 0.2559, 0.9869, 0.2719], ["O", 0.7788, 0.0003, 0.4592], ["Hf", 0.958, 0.124, 0.4205], ["O", 0.0035, 0.367, 0.7142], ["O", 0.9046, 0.0939, 0.2583], ["O", 0.1246, 0.7187, 0.2553], ["O", 0.8982, 0.7064, 0.3368], ["O", 0.91, 0.0601, 0.5641], ["O", 0.5807, 0.5141, 0.3863], ["O", 0.1182, 0.9304, 0.3556], ["O", 0.7286, 0.835, 0.6213], ["Hf", 0.0908, 0.5487, 0.2919], ["O", 0.1307, 0.0702, 0.5838], ["Hf", 0.8537, 0.2573, 0.6719], ["N", 0.4797, 0.99, 0.4893], ["N", 0.0565, 0.0257, 0.4444], ["O", 0.3476, 0.9145, 0.3426], ["O", 0.9434, 0.6936, 0.6012], ["O", 0.7704, 0.5376, 0.5184], ["O", 0.5418, 0.6911, 0.4467], ["Sc", 0.9037, 0.323, 0.7903], ["Hf", 0.5463, 0.6844, 0.5964], ["Hf", 0.2826, 0.912, 0.5006], ["O", 0.1486, 0.4173, 0.3133], ["O", 0.5417, 0.2928, 0.5772], ["N", 0.8236, 0.6552, 0.7038], ["O", 0.8737, 0.3716, 0.552], ["Hf", 0.8409, 0.7546, 0.6406], ["O", 0.8947, 0.1925, 0.3527], ["Hf", 0.2548, 0.4417, 0.376], ["O", 0.4799, 0.8432, 0.4016], ["O", 0.2043, 0.553, 0.4066], ["O", 0.7131, 0.8584, 0.7393], ["O", 0.3188, 0.4119, 0.4511], ["O", 0.6794, 0.1459, 0.4104], ["Sc", 0.8544, 0.0458, 0.7411], ["O", 0.0999, 0.6797, 0.3528], ["Sc", 0.2915, 0.8593, 0.7368], ["Hf", 0.1428, 0.5741, 0.48], ["O", 0.9061, 0.9893, 0.3656], ["O", 0.3217, 0.6124, 0.5033], ["Sc", 0.5712, 0.0937, 0.7186], ["O", 0.5932, 0.4848, 0.7406], ["O", 0.8868, 0.243, 0.4619], ["O", 0.4169, 0.5792, 0.349], ["O", 0.1077, 0.8867, 0.5282], ["O", 0.9691, 0.9882, 0.7722], ["N", 0.2551, 0.7637, 0.4583], ["O", 0.8348, 0.0718, 0.661], ["N", 0.1206, 0.5714, 0.64], ["Hf", 0.2351, 0.203, 0.4478], ["O", 0.4155, 0.3425, 0.6619], ["Sc", 0.1295, 0.29, 0.7569], ["Sc", 0.2794, 0.7431, 0.3816], ["O", 0.7515, 0.411, 0.4044], ["O", 0.5128, 0.8358, 0.6364], ["Hf", 0.6714, 0.0836, 0.4828], ["Hf", 0.02, 0.0008, 0.5209], ["Hf", 0.6872, 0.9714, 0.6057], ["Hf", 0.2991, 0.7324, 0.6279], ["Sc", 0.3217, 0.2247, 0.6011], ["Hf", 0.0542, 0.815, 0.2959], ["N", 0.8045, 0.3921, 0.6441], ["N", 0.8534, 0.7138, 0.8092], ["Sc", 0.6891, 0.2528, 0.5866], ["Sc", 0.4007, 0.2147, 0.7163], ["O", 0.0708, 0.198, 0.4967], ["O", 0.9987, 0.4129, 0.2419], ["O", 0.9909, 0.9357, 0.6604], ["O", 0.6798, 0.8083, 0.3138], ["Sc", 0.9513, 0.6597, 0.7602], ["Sc", 0.7207, 0.8252, 0.4818], ["O", 0.1142, 0.4245, 0.5291], ["Hf", 0.4632, 0.1888, 0.5079], ["O", 0.7644, 0.1737, 0.7393], ["Sc", 0.9854, 0.2723, 0.2825], ["O", 0.119, 0.4481, 0.7974], ["O", 0.4958, 0.9178, 0.7469], ["Sc", 0.8514, 0.3095, 0.3914], ["O", 0.1304, 0.2568, 0.3967], ["O", 0.3282, 0.2604, 0.5207], ["Sc", 0.9516, 0.861, 0.3987], ["O", 0.3412, 0.5812, 0.6026], ["O", 0.3879, 0.0502, 0.7359], ["Hf", 0.5244, 0.7783, 0.7225], ["O", 0.8532, 0.4668, 0.7567], ["O", 0.4975, 0.1612, 0.3567], ["Hf", 0.7239, 0.4467, 0.7074], ["Hf", 0.9553, 0.2503, 0.5348], ["O", 0.8554, 0.3349, 0.857], ["O", 0.7484, 0.1263, 0.5553], ["O", 0.9539, 0.7098, 0.4393], ["Hf", 0.1199, 0.0313, 0.722], ["O", 0.2456, 0.2013, 0.7566], ["Sc", 0.5562, 0.3365, 0.3895], ["O", 0.5873, 0.2661, 0.7158], ["O", 0.0275, 0.6047, 0.5279], ["O", 0.275, 0.8215, 0.5678], ["O", 0.864, 0.8281, 0.522], ["O", 0.6449, 0.026, 0.3136], ["H", 0.9709, 0.9579, 0.2475], ["H", 0.3539, 0.6492, 0.307], ["H", 0.5552, 0.9766, 0.2562], ["H", 0.2409, 0.0223, 0.2414], ["H", 0.4636, 0.6198, 0.8085], ["H", 0.9767, 0.8993, 0.9235], ["H", 0.8313, 0.346, 0.8905], ["H", 0.1457, 0.4834, 0.831]]}, "structure_after_r2scan": {"lattice_angstrom": [[12.271, 0.0, 0.0], [-6.135, 10.627, 0.0], [0.0, 0.0, 26.099]], "sites_fractional": [["Mo", 0.1554, 0.7185, 0.0717], ["Te", 0.8271, 0.3888, 0.0047], ["Te", 0.8279, 0.3905, 0.1404], ["Mo", 0.3282, 0.0602, 0.0733], ["Te", 0.993, 0.7232, 0.0023], ["Te", 0.9922, 0.722, 0.1413], ["Mo", 0.1589, 0.2212, 0.0727], ["Te", 0.8269, 0.8897, 0.0055], ["Te", 0.8271, 0.8892, 0.1404], ["Mo", 0.3286, 0.5603, 0.0722], ["Te", 0.9949, 0.2232, 0.0029], ["Te", 0.9951, 0.2246, 0.1417], ["Mo", 0.4984, 0.8895, 0.0734], ["Te", 0.1608, 0.5558, 0.0026], ["Te", 0.1615, 0.5572, 0.1414], ["Mo", 0.497, 0.3896, 0.0727], ["Te", 0.1634, 0.0582, 0.0037], ["Te", 0.1605, 0.0568, 0.1422], ["Mo", 0.6571, 0.7192, 0.0725], ["Te", 0.328, 0.3899, 0.0047], ["Te", 0.328, 0.3909, 0.1405], ["Mo", 0.8285, 0.06, 0.0726], ["Te", 0.4947, 0.7241, 0.003], ["Te", 0.4945, 0.7223, 0.1426], ["Mo", 0.6583, 0.2199, 0.0728], ["Te", 0.3283, 0.8902, 0.0055], ["Te", 0.3242, 0.8865, 0.1391], ["Mo", 0.8264, 0.5587, 0.0718], ["Te", 0.4944, 0.2227, 0.0035], ["Te", 0.4953, 0.2236, 0.1426], ["Mo", 0.9975, 0.8901, 0.0724], ["Te", 0.6594, 0.5556, 0.0027], ["Te", 0.6612, 0.5563, 0.1421], ["Mo", 0.9973, 0.39, 0.0724], ["Te", 0.661, 0.0561, 0.0035], ["Te", 0.6628, 0.0571, 0.1427], ["Sc", 0.1777, 0.4204, 0.6358], ["Sc", 0.5054, 0.4907, 0.4576], ["Sc", 0.6165, 0.4627, 0.5618], ["Hf", 0.023, 0.1104, 0.6268], ["O", 0.202, 0.2884, 0.5994], ["O", 0.5271, 0.6336, 0.6726], ["O", 0.2529, 0.0786, 0.6643], ["O", 0.6514, 0.1056, 0.643], ["Hf", 0.7982, 0.9804, 0.3127], ["O", 0.3141, 0.0644, 0.4581], ["Hf", 0.9636, 0.5239, 0.6009], ["Sc", 0.4404, 0.4765, 0.7104], ["O", 0.4988, 0.523, 0.5364], ["N", 0.5906, 0.8224, 0.5357], ["Sc", 0.3163, 0.8356, 0.2626], ["O", 0.9881, 0.2678, 0.616], ["Sc", 0.3051, 0.0534, 0.3474], ["O", 0.3255, 0.6953, 0.7059], ["O", 0.2929, 0.6677, 0.3], ["O", 0.9309, 0.435, 0.3354], ["O", 0.2473, 0.8407, 0.6629], ["O", 0.4818, 0.9007, 0.2381], ["Sc", 0.7036, 0.6679, 0.7612], ["Hf", 0.54, 0.0064, 0.3632], ["O", 0.9713, 0.4707, 0.438], ["Hf", 0.9913, 0.874, 0.8236], ["Sc", 0.2, 0.9261, 0.6068], ["Hf", 0.6061, 0.6729, 0.3693], ["Sc", 0.9422, 0.7006, 0.5164], ["O", 0.1307, 0.6755, 0.7589], ["O", 0.2466, 0.4276, 0.7073], ["O", 0.7639, 0.7547, 0.4152], ["N", 0.494, 0.6233, 0.7713], ["O", 0.3444, 0.0549, 0.5651], ["O", 0.3397, 0.2201, 0.38], ["O", 0.9875, 0.8809, 0.2504], ["Sc", 0.1551, 0.5444, 0.728], ["Hf", 0.4483, 0.7704, 0.4785], ["Sc", 0.8167, 0.4085, 0.4857], ["O", 0.0158, 0.9362, 0.8941], ["O", 0.6594, 0.2323, 0.5022], ["O", 0.1163, 0.8812, 0.7693], ["Sc", 0.2873, 0.4226, 0.5316], ["O", 0.5252, 0.3325, 0.4624], ["O", 0.0512, 0.1443, 0.7023], ["O", 0.6731, 0.6006, 0.6083], ["O", 0.9602, 0.1819, 0.7899], ["Hf", 0.922, 0.5724, 0.3824], ["O", 0.2558, 0.9738, 0.2687], ["O", 0.7808, 0.9889, 0.4587], ["Hf", 0.9607, 0.1139, 0.4205], ["O", 0.0036, 0.3545, 0.7149], ["O", 0.9161, 0.078, 0.2588], ["O", 0.1195, 0.7017, 0.2549], ["O", 0.8978, 0.6925, 0.3365], ["O", 0.91, 0.0477, 0.5648], ["O", 0.5826, 0.4988, 0.3856], ["O", 0.1212, 0.9167, 0.3547], ["O", 0.7283, 0.8237, 0.621], ["Hf", 0.0891, 0.5336, 0.2914], ["O", 0.1295, 0.0566, 0.5842], ["Hf", 0.8552, 0.2468, 0.6721], ["N", 0.4797, 0.9837, 0.4925], ["N", 0.0597, 0.0134, 0.4446], ["O", 0.3488, 0.902, 0.3392], ["O", 0.9438, 0.6818, 0.6013], ["O", 0.768, 0.5233, 0.5189], ["O", 0.5423, 0.6782, 0.445], ["Sc", 0.9033, 0.3109, 0.7908], ["Hf", 0.5467, 0.6727, 0.5958], ["Hf", 0.2805, 0.8987, 0.5002], ["O", 0.1502, 0.4051, 0.3133], ["O", 0.5441, 0.2784, 0.5763], ["N", 0.8243, 0.6446, 0.7037], ["O", 0.8738, 0.3593, 0.5517], ["Hf", 0.8411, 0.7434, 0.6405], ["O", 0.8978, 0.1799, 0.3519], ["Hf", 0.2564, 0.4306, 0.3763], ["O", 0.4824, 0.8379, 0.4016], ["O", 0.2058, 0.5424, 0.4062], ["O", 0.7125, 0.8464, 0.7391], ["O", 0.3213, 0.3997, 0.4506], ["O", 0.6771, 0.1304, 0.4084], ["Sc", 0.8534, 0.0338, 0.7412], ["O", 0.0999, 0.6675, 0.3526], ["Sc", 0.2939, 0.8468, 0.7365], ["Hf", 0.143, 0.5628, 0.4794], ["O", 0.9075, 0.9758, 0.3674], ["O", 0.3227, 0.5991, 0.5023], ["Sc", 0.5721, 0.0833, 0.7181], ["O", 0.5943, 0.4749, 0.7405], ["O", 0.8857, 0.2313, 0.4613], ["O", 0.419, 0.5661, 0.3495], ["O", 0.1062, 0.8737, 0.5288], ["O", 0.9666, 0.9744, 0.7724], ["N", 0.2566, 0.7523, 0.4576], ["O", 0.8344, 0.0603, 0.6611], ["N", 0.1206, 0.5591, 0.6399], ["Hf", 0.239, 0.1892, 0.4469], ["O", 0.4172, 0.3307, 0.6606], ["Sc", 0.129, 0.2777, 0.757], ["Sc", 0.2804, 0.7335, 0.3802], ["O", 0.7513, 0.3969, 0.4044], ["O", 0.5121, 0.8232, 0.6346], ["Hf", 0.6704, 0.0709, 0.4816], ["Hf", 0.0197, 0.9884, 0.5212], ["Hf", 0.6881, 0.9605, 0.6054], ["Hf", 0.3002, 0.7213, 0.6276], ["Sc", 0.3201, 0.2099, 0.6003], ["Hf", 0.052, 0.8007, 0.2951], ["N", 0.8052, 0.3812, 0.6441], ["N", 0.8547, 0.7051, 0.809], ["Sc", 0.6906, 0.2409, 0.5862], ["Sc", 0.3998, 0.202, 0.716], ["O", 0.0675, 0.1837, 0.4962], ["O", 0.9966, 0.3959, 0.2429], ["O", 0.9898, 0.9236, 0.6608], ["O", 0.6845, 0.7943, 0.3134], ["Sc", 0.9542, 0.6526, 0.7602], ["Sc", 0.7214, 0.8132, 0.4805], ["O", 0.1145, 0.4116, 0.5281], ["Hf", 0.4656, 0.1718, 0.5078], ["O", 0.7645, 0.1631, 0.7395], ["Sc", 0.9917, 0.2579, 0.2817], ["O", 0.1178, 0.4355, 0.7978], ["O", 0.4959, 0.9063, 0.7453], ["Sc", 0.8498, 0.2948, 0.3902], ["O", 0.1333, 0.2444, 0.3961], ["O", 0.3268, 0.2484, 0.5207], ["Sc", 0.9561, 0.85, 0.3989], ["O", 0.3415, 0.5675, 0.6018], ["O", 0.3873, 0.0383, 0.7354], ["Hf", 0.5238, 0.7656, 0.7224], ["O", 0.8551, 0.4574, 0.7569], ["O", 0.4996, 0.1482, 0.3529], ["Hf", 0.725, 0.4363, 0.7081], ["Hf", 0.954, 0.2377, 0.5345], ["O", 0.8524, 0.3181, 0.858], ["O", 0.7485, 0.1135, 0.5544], ["O", 0.9554, 0.697, 0.4394], ["Hf", 0.1184, 0.0181, 0.7225], ["O", 0.2446, 0.1891, 0.7565], ["Sc", 0.5563, 0.3209, 0.388], ["O", 0.5874, 0.2551, 0.7154], ["O", 0.0253, 0.5908, 0.5271], ["O", 0.273, 0.8066, 0.5672], ["O", 0.8636, 0.8162, 0.5217], ["O", 0.6551, 0.0152, 0.3115], ["H", 0.9708, 0.9497, 0.2458], ["H", 0.3537, 0.6384, 0.3045], ["H", 0.5602, 0.9402, 0.2574], ["H", 0.2363, 0.009, 0.2393], ["H", 0.4626, 0.6041, 0.8081], ["H", 0.9623, 0.9166, 0.9236], ["H", 0.831, 0.3364, 0.8908], ["H", 0.1463, 0.4696, 0.8315]]}, "definitions": "The barrier for holes is the channel's valence edge less the insulator's, and that for electrons is the insulator's conduction edge less the channel's. By our own rule, the glass's valence edge passes over one filled level for every 20 anions, which in oxides usually puts it 0.2 to 0.7 eV under the highest, and with nitrogen can put it further. Its conduction edge passes over up to as many empty levels that are spread over fewer than ten atoms.", "run_times": ["r²SCAN and HSE06 on the channel in our DFT code, 2 runs (3 to 12 atoms): 17 to 235 s each on 16 vCPUs (AMD EPYC, Intel Xeon).", "melt, quench and vibrations of the glass with PET-MAD, 6 runs (101 atoms): 1,598 to 2,360 s each on 4 vCPUs (AMD EPYC).", "r²SCAN relaxation of the glass in our DFT code, 6 runs (101 atoms): 128 to 354 s each on 16 vCPUs (AMD EPYC, Intel Xeon).", "levels of the glass in our DFT code, once with HSE06 and twice with dielectric-dependent PBE0, 6 runs (101 atoms): 364 to 923 s each on 16 vCPUs (AMD EPYC, Intel Xeon).", "melt and quench of the film with PET-MAD, 16 runs (156 atoms): 2,751 to 3,419 s each on 4 vCPUs (AMD EPYC).", "relaxation of the sheet on the film with PET-MAD and D3, 16 runs (192 atoms): 539 to 906 s each on 4 vCPUs (AMD EPYC).", "r²SCAN+rVV10 relaxation of the stack in our DFT code, 16 runs (192 atoms): 168 to 335 s each on 16 vCPUs (AMD EPYC, Intel Xeon)."]}